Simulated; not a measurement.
{"formula": "Cr2UTcO8", "space_group": "Cmmm", "property": "refractive index and optical absorption", "method": {"name": "r²SCAN+U by independent particles, moved to HSE06's gap, without excitons, local fields, phonons or spin–orbit coupling", "program": "dft", "known_error": "We have no test on magnets, and in our tests on 54 other crystals with direct gaps over 1.2 eV, it missed the refractive index measured below the gap by 3% on average."}, "notes": ["Spin–orbit coupling, which is left out, may change the gap and this spectrum.", "The onsets share the error of HSE06's gap. In our tests on 44 magnetic insulators of 3d metals, HSE06 missed the measured gap, mostly an edge of absorption, by 0.7 eV on average, and was usually too wide.", "The remaining notes are on the crystal's structure and ground state.", "r²SCAN+U can choose the wrong magnetic order, or give one to a crystal that really has none."], "caution": "Some of these results are doubtful; see the notes after them.", "values": {"refractive_index_at_long_wavelengths": 2.76, "electronic_permittivity": 7.62, "refractive_index_at_589_nm": 3.27, "refractive_index_at_589_nm_by_polarisation": {"along a": 3.35, "along b": 2.94, "along c": 3.55}, "birefringence_at_long_wavelengths": 0.394, "birefringence_at_589_nm": 0.613, "abbe_number": null, "onset_of_direct_absorption_at_1_per_μm_eV": 1.95, "onset_above_band_gap_eV": 0.66, "onset_of_direct_absorption_at_10_per_μm_eV": 2.25, "direct_absorption_at_589_nm_per_μm": 6.9, "efficiency_of_an_ideal_solar_cell_0.5_μm_thick_by_direct_absorption_percent": 15.8}, "structure": {"cell": {"a": 6.515, "b": 6.729, "c": 6.127}, "sites": [["Cr", "4k", 0, 0, 0.2605], ["U", "2b", 0.5, 0, 0], ["Tc", "2c", 0.5, 0, 0.5], ["O", "4g", 0.1876, 0, 0], ["O", "4h", 0.2037, 0, 0.5], ["O", "8n", 0, 0.2916, 0.261]], "relaxed_in": "r²SCAN+U (U = 1 eV on Cr and 1 eV on uranium)", "starting_structure": "a calculated one from the Alexandria database"}, "ground_state": {"method": "r²SCAN+U", "program": "dft", "energy_above_hull_meV_per_atom": 68, "magnetic_order": "antiferromagnetic"}, "notes_on_the_results": {"notes": ["Every transition is moved up by 1.25 eV, which makes the least direct gap 1.55 eV, as in HSE06. The band gap in HSE06 is 1.28 eV, and without phonons nothing is absorbed between the two.", "The transition across r²SCAN+U's least direct gap is forbidden or nearly so: its Kane energy 2|p|²/m is under 0.01 eV. The first transition at that point whose mean Kane energy is 1 eV or more lies 1.55 eV higher.", "Direct absorption that is under 1 per μm, but can still matter in a thick piece, begins at the least direct gap of 1.55 eV.", "Some polarisation reaches 1 per μm at 1.94 eV, and at 2.17 eV all of them do, a spread of 0.23 eV. By axis, it is first reached at 2.12 eV along a, 2.17 eV along b and 1.94 eV along c.", "Up to 9 eV, the mean ε₂, smoothed by 0.1 eV, has peaks of 10 at 2.9 eV and 5.7 at 3.7 eV.", "Light of 589 nm lies above the direct gap, so the index there is the real part of a complex one, which we haven't tested and which can change fast with the wavelength. The mean index rises by 0.1524 from 656 to 486 nm, for an Abbe number of 14.9, which doesn't count, since the crystal absorbs at or near those wavelengths.", "Sunlight (AM1.5G) offers 36.2 mA/cm² above the band gap of 1.28 eV, of which a film 500 nm thick on a mirror, with no reflection at its front, absorbs 17.8 by direct transitions. With only the radiative loss of a perfect absorber with that gap, a film's efficiency would be 15.8%. That is as uncertain as the absorption near the edge.", "The shift exceeds the gap that it corrects, so the strength of the absorption near the edge is uncertain. Where that absorption is strong, the index is uncertain too, even at long wavelengths. In a magnet one shift for all transitions is crude, and those within an ion's own shell, which colour many such crystals, are missing. With uranium, spin–orbit coupling could lower the edge by anything from almost nothing to about 1.2 eV, and no value from this spectrum is corrected for that. If p, d or f levels of uranium form a band edge, spin–orbit coupling mixes them, which can brighten a weak or forbidden transition, though not one that parity forbids, and can shrink the spread between polarisations. r²SCAN+U misplaces the f levels of uranium, so the transitions from or to them are unreliable.", "HSE06 can hold up moments and open a false gap in a compound of a 4d or 5d metal that is really a metal, as many ruthenates and molybdates are.", "The remaining notes are on the crystal's structure and ground state.", "The crystal has moments on Tc, which has no U, and in our tests on such compounds so narrow a gap in r²SCAN+U was typically a seventh of HSE06's."]}, "run_times": {"this_property": ["HSE06 single point with band energies (24 atoms, 36 k-points, bands at 9 k-points, spin-polarised): 11 min on 16 vCPUs (AMD EPYC).", "r²SCAN+U single point with independent-particle optics, 2 runs (24 atoms, 150 k-points, spin-polarised): 63 s (1 k-point for the optics, 82 empty bands) and 24 min (117 empty bands, k·p interpolation between the k-points) on 16 vCPUs (Intel Xeon).", "Together these used 9.8 vCPU-hours."]}}